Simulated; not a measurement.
{"formula": "Ca2Pd3Zn", "space_group": "R-3m", "property": "Bader charges", "method": {"name": "r²SCAN, with Bader's analysis of the density", "program": "our DFT code", "known_error": "In our tests on over 100 crystals, our DFT code's and VASP's mean charges of an element differed by 0.01 e in the median, and by about 0.3 e at most, in perchlorates, where our DFT code's match a calculation with all the electrons."}, "notes": ["A Bader charge is not an oxidation state: in a salt it's usually smaller, and in an alloy it also counts how the atoms share the space.", "Our own script averages the atoms' charges, and gives any maximum of the density on a bond between two like atoms of a non-metal or metalloid to those atoms.", "Electrons between the atoms, as in an electride, count as an atom's unless the density has a maximum there."], "values": {"mean_charges_e": {"Ca": 1.33, "Pd": -0.9, "Zn": 0.03}, "mean_basin_volumes_Å3": {"Ca": 13.7, "Pd": 22.9, "Zn": 15.8}}, "structure": {"cell": {"a": 5.602, "c": 12.353}, "sites": [["Ca", "6c", 0, 0, 0.3724], ["Pd", "9d", 0.5, 0, 0.5], ["Zn", "3a", 0, 0, 0]], "relaxed_in": "r²SCAN", "starting_structure": "a calculated one from the Alexandria database"}, "ground_state": {"method": "r²SCAN", "program": "our DFT code", "energy_above_hull_meV_per_atom": 0, "magnetic_order": "none"}, "run_times": {"this_property": ["Our DFT code, r²SCAN single point with Bader charges (6 atoms, 784 k-points): 16 s on 4 vCPUs (AMD EPYC)."]}}